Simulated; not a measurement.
{"formula": "PbCl2", "space_group": "Pnma", "property": "the cohesive energy", "method": {"name": "diffusion Monte Carlo on cohesion, starting from the crystal as relaxed in r²SCAN+rVV10", "program": "QMCPACK 4.4.0; Quantum ESPRESSO 7.5", "as_run": ["QMCPACK calculated the energy by diffusion Monte Carlo, with the nodes of LDA's orbitals, for the structure that r²SCAN+rVV10 relaxed, and moved no atom."], "by_quantity": ["cohesive energy: diffusion Monte Carlo"], "in_general": "Fixed-node diffusion Monte Carlo on LDA's orbitals with ccECP pseudopotentials, extrapolated from two supercells and two time steps, without vibrations or spin–orbit coupling. In our tests this set-up missed twelve simple crystals' measurements without zero-point energy (Goldzak et al., 2022) by 0.05 eV per atom on average and 0.12 at most. r²SCAN's average was 0.06. This set-up missed some compounds of Ti or later groups' metals by up to 0.8. Quantum ESPRESSO gives the crystal's orbitals and size corrections, and QMCPACK its energy. The free atoms are QMCPACK's on PySCF's orbitals, or PySCF's alone for H, Li, Be, Na and Mg. Our own scripts extrapolate the energies.", "caveats": ["In our tests, compounds of Ga, Ge, In, Sn, Pb and Bi, whose pseudopotentials have the outer d shell in the core, were bound from 0.5 eV too strongly to 1.2 too weakly for each such atom, so the cohesive energy of PbCl₂ may be off by up to 0.40 eV per atom, beyond its error.", "Spin–orbit coupling, which is left out, lowers the free atoms by about 0.50 eV per atom, by measured or calculated levels, so the cohesive energy of PbCl₂ is too high by up to about that much, here and in a functional alike.", "The error is that of the walks' statistics and of the extrapolation from two supercells to an endless crystal, with an allowance for the fixed nodes and the pseudopotentials. That allowance, 0.06 eV per atom, mostly cancels between two forms of one formula. But a run scatters by about 0.02, or about its statistical error where that is larger, and such scatter doesn't cancel."]}, "notes": ["QMCPACK calculated the energy by diffusion Monte Carlo, with the nodes of LDA's orbitals, for the structure that r²SCAN+rVV10 relaxed, and moved no atom.", "The error is that of the walks' statistics and of the extrapolation from two supercells to an endless crystal, with an allowance for the fixed nodes and the pseudopotentials. That allowance, 0.06 eV per atom, mostly cancels between two forms of one formula. But a run scatters by about 0.02, or about its statistical error where that is larger, and such scatter doesn't cancel. The statistical error is a chosen aim, which longer walks would lower."], "structure": {"cell": {"a": 7.565, "b": 4.52, "c": 9.05}, "sites": [["Pb", "4c", 0.2382, 0.25, 0.0966], ["Cl", "4c", 0.0208, 0.25, 0.8382], ["Cl", "4c", 0.1422, 0.25, 0.4247]], "relaxed_in": "r²SCAN+rVV10", "starting_structure": "a measured one from the Crystallography Open Database"}, "values": {"cohesive_energy_by_diffusion_Monte_Carlo_in_eV_per_atom": 3.37, "correction_by_diffusion_Monte_Carlo_to_the_cohesive_energy_in_eV_per_atom": null}, "notes_on_the_results": {"notes": ["Cohesive energy by diffusion Monte Carlo: 3.37 ± 0.09 eV per atom, from free atoms with the same pseudopotentials, without zero-point motion.", "r²SCAN+rVV10 itself gives 3.37 eV per atom. The difference, 0.00, doesn't count as a correction, since this set-up may have a larger error for such a compound.", "The walks were in supercells of 12 and 48 atoms at a time step of 0.025 Ha⁻¹, and in the smaller at 0.05 too. Their cohesive energies were first corrected in LDA, by −0.267 and +0.000 eV per atom for their k-points, and by −0.461 and −0.115 for their size, after Kwee, Zhang and Krakauer (2008). The extrapolation to an endless crystal then changes the larger's by +0.053, and that to no time step by +0.003. The walks' statistics alone give an error of 0.028. In our tests, compounds of Ga, Ge, In, Sn, Pb and Bi, whose pseudopotentials have the outer d shell in the core, were bound from 0.5 eV too strongly to 1.2 too weakly for each such atom, so the cohesive energy of PbCl₂ may be off by up to 0.40 eV per atom, beyond its error. Spin–orbit coupling, which is left out, lowers the free atoms by about 0.50 eV per atom, by measured or calculated levels, so the cohesive energy of PbCl₂ is too high by up to about that much, here and in a functional alike."], "on_the_method": {"uncertainty_of_the_calculation": {"cohesive energy": "0.09 eV per atom"}}}, "run_times": {"this_calculation": ["Quantum ESPRESSO, LDA ground states without and with the KZK finite-size correction (12 atoms, 32 k-points, 150 Ry cutoff): 80 s on 16 vCPUs (AMD EPYC)."]}}